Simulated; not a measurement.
{"material": "amorphous Zr₆₀Ta₃₄Si₆", "nominal_atomic_percent": {"Si": 6.0, "Ta": 34.0, "Zr": 60.0}, "how_its_cells_were_made": "The learned potential PET-MAD-S 1.6 cooled 6 melts of about 100 atoms (starting temperature 2500 to 2900 K) at 28 to 32 K/ps, with its pressure corrected to DFT's, to 45% of their starting temperature, and then to 300 K in a few ps. VASP, in r²SCAN at one k-point, without spin, then relaxed each glass's atoms and volume at 0 K. So fast a quench leaves more disorder than a real glass has, and the composition may really crystallise or unmix.", "cell": "Number 6 of 6. One cell's values scatter about the glass's.", "atoms_in_the_cell": {"Si": 6, "Ta": 34, "Zr": 60}, "structure": {"method": "A learned potential's quench, relaxed in r²SCAN by VASP.", "cubic_cell_side_angstrom": 12.813, "positions_angstrom": {"Si": [[10.52, 2.84, 7.51], [8.45, 8.53, 2.75], [11.82, 11.45, 8.92], [1.06, 1.05, 1.51], [2.99, 0.75, 8.04], [12.62, 9.67, 0.81]], "Ta": [[12.24, 7.22, 1.71], [9.46, 6.81, 0.89], [7.89, 6.37, 8.31], [5.95, 0.14, 3.07], [1.55, 9.37, 2.73], [4.04, 8.43, 1.77], [7.88, 0.44, 10.06], [6.47, 10.79, 10.77], [11.94, 11.41, 11.66], [8.68, 9.63, 5.19], [9.01, 4.72, 6.39], [8.52, 11.16, 2.52], [5.92, 8.42, 9.37], [3.18, 7.63, 9.65], [3.74, 7.86, 4.45], [2.17, 6.44, 2.4], [0.29, 3.54, 10.49], [9.68, 12.64, 12.46], [0.15, 7.09, 7.46], [3.1, 2.76, 9.69], [8.31, 9.08, 7.99], [6.73, 11.48, 8.13], [1.31, 11.65, 7.27], [0.4, 6.6, 10.38], [6.91, 2.13, 4.91], [10.43, 12.06, 4.53], [2.69, 5.17, 11.24], [9.48, 11.63, 7.62], [4.45, 2.34, 3.84], [11.49, 7.94, 11.9], [0.45, 11.28, 4.61], [0.24, 7.51, 4.54], [12.65, 4.92, 3.19], [8.33, 1.32, 7.34]], "Zr": [[8.9, 2.42, 12.11], [10.93, 8.44, 9.2], [5.71, 9.44, 6.41], [8.31, 3.57, 9.34], [2.14, 8.81, 6.68], [1.69, 11.61, 0.13], [9.9, 9.74, 0.44], [4.21, 4.62, 0.98], [5.18, 5.19, 9.55], [6.58, 2.73, 1.64], [4.41, 6.68, 7.08], [10.47, 5.06, 11.51], [3.61, 3.14, 6.69], [4.9, 0.22, 6.08], [8.47, 7.6, 10.96], [2.18, 2.3, 12.23], [9.34, 10.7, 10.35], [4.14, 1.23, 0.99], [7.17, 7.04, 5.37], [12.28, 1.78, 3.59], [6.9, 12.7, 0.19], [11.78, 12.02, 1.9], [4.22, 0.0, 10.77], [1.93, 5.14, 8.4], [10.02, 6.35, 3.8], [11.93, 1.76, 12.71], [11.08, 5.26, 8.65], [5.71, 1.64, 8.67], [1.02, 9.73, 9.75], [0.45, 4.91, 0.28], [11.11, 9.38, 3.38], [5.03, 7.06, 12.02], [3.88, 9.83, 11.34], [9.07, 1.11, 2.4], [5.56, 2.82, 11.51], [6.3, 4.2, 6.87], [6.46, 6.71, 2.02], [4.6, 11.12, 1.07], [11.77, 9.87, 6.55], [7.64, 12.15, 5.26], [7.44, 5.05, 12.31], [7.69, 4.52, 3.57], [2.1, 3.29, 2.79], [2.67, 12.62, 3.08], [2.08, 5.43, 5.28], [6.1, 9.8, 3.48], [10.27, 7.37, 6.39], [4.79, 5.23, 4.07], [12.1, 4.52, 5.85], [9.84, 2.57, 4.76], [11.72, 0.43, 6.7], [0.6, 2.45, 7.85], [10.19, 4.08, 1.74], [3.4, 10.63, 4.8], [1.82, 7.95, 12.57], [6.93, 9.18, 0.43], [10.72, 1.16, 9.74], [3.83, 10.7, 8.43], [1.03, 0.29, 10.03], [1.86, 1.16, 5.43]]}}, "density": {"method": "The volume that VASP's r²SCAN gave after the learned potential's quench.", "known_error": "Against 31 measured amorphous metals it was 3% high on average, and its root-mean-square error in a change was 9%.", "g_per_cm3": 9.31}, "resistivity": {"method": "Calculated by the Kubo–Greenwood formula, in r²SCAN without spin, by our plane-wave PAW DFT code, at 500 eV on a shifted 3×3×3 mesh. The formula's delta function is broadened to a half-width of 0.1 eV at 1/e of its height. The conductivity is averaged over the axes. The structure is VASP's relaxed one, with no thermal motion, so the temperature enters only by the Fermi function. Spin–orbit coupling, localisation beyond the cell, and a real sample's impurities, voids and surfaces are left out.", "known_error": "It narrowly missed our bar on 93 measured amorphous metals with under 40% of Mn, Fe and Co. It was about 10% low on average, and the root-mean-square error of the logarithm was 26% (32% among films), against 53% for one constant. By a split made afterwards, the 71 that are based on transition metals give 21% against 28%, with 83% of clearly different pairs in the right order, where our bar is 85%. All ten that measure over 300 µΩ cm came out at 0.4 to 0.7 of that. Only one of the 93 held nitrogen, and none was a boride or phosphide of an early transition metal.", "cautions": ["Some of these results are doubtful; see the notes after them."], "at_300_k_microohm_cm": 166.0, "at_other_broadenings_microohm_cm": {"0.05 eV": 170.0, "0.2 eV": 156.0, "0.4 eV": 145.0}, "notes_on_the_results": {"cautions": ["In this cell, the program found no broadening at which the conductivity is level at 300 K.", "Among the checked alloys that were calculated at 100 to 200 µΩ cm, one constant did as well as this method (22%), so a small difference from another such alloy may not be real."]}}, "density_of_states": {"method": "Our sums over the same levels, in r²SCAN without spin, by our plane-wave PAW DFT code, each broadened by exp(−x²/s²) with s = 0.15 eV, and counting both spins.", "known_error": "It wasn't checked against measurements. A measured Sommerfeld coefficient is larger than the bare one, by the electrons' coupling to vibrations and spins.", "at_the_fermi_level_per_ev_and_atom": 0.99}, "run_times": ["r²SCAN ground state and Kubo–Greenwood sums in our DFT code (100 atoms): 413 s on 16 vCPUs (AMD EPYC)."]}